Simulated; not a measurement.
{"formula": "ZrTiMn2", "space_group": "P4/mmm", "property": "Bader charges", "method": {"name": "r²SCAN, with Bader's analysis of the density", "program": "our DFT code", "known_error": "In our tests on over 100 crystals, our DFT code's and VASP's mean charges of an element differed by 0.01 e in the median, and by about 0.3 e at most, in perchlorates, where our DFT code's match a calculation with all the electrons."}, "notes": ["A Bader charge is not an oxidation state: in a salt it's usually smaller, and in an alloy it also counts how the atoms share the space.", "Our own script averages the atoms' charges, and gives any maximum of the density on a bond between two like atoms of a non-metal or metalloid to those atoms.", "Electrons between the atoms, as in an electride, count as an atom's unless the density has a maximum there.", "The remaining notes are on the crystal's structure and ground state.", "r²SCAN can give a metal moments that are too large, or that the real one lacks, and can choose the wrong order.", "r²SCAN's large moments on Mn made several metals' volumes over 5% too large in our tests."], "values": {"mean_charges_e": {"Zr": 0.95, "Ti": 0.96, "Mn": -0.95}, "mean_basin_volumes_Å3": {"Zr": 17.2, "Ti": 11.9, "Mn": 19.2}}, "structure": {"cell": {"a": 3.197, "c": 6.599}, "sites": [["Zr", "1a", 0, 0, 0], ["Ti", "1b", 0, 0, 0.5], ["Mn", "2h", 0.5, 0.5, 0.2827]], "relaxed_in": "r²SCAN", "starting_structure": "a calculated one from the Alexandria database"}, "ground_state": {"method": "r²SCAN", "program": "our DFT code", "energy_above_hull_meV_per_atom": 66, "magnetic_order": "ferrimagnetic"}, "run_times": {"this_property": ["Our DFT code, r²SCAN single point with Bader charges (4 atoms, 3,150 k-points, spin-polarised): 70 s on 4 vCPUs (Intel Xeon)."]}}